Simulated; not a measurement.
{"formula": "Li2MgHg3", "space_group": "P4/mmm", "property": "orbital make-up of the electronic states", "method": {"name": "r²SCAN, with Löwdin's projections of the states", "program": "our DFT code", "known_error": "In our tests on 61 crystals, our DFT code and VASP agreed within 0.05 eV on a centre and 1 point on a share nine times in ten, but another choice of orbitals often changes a share by 10 to 60% of itself, and typically moves a centre by 0.1 eV, or by 0.3 for an early metal's d and 0.7 for a metal's p."}, "notes": ["Our DFT code projects the states on free atoms' orbitals, made orthogonal by Löwdin's method, and our own script averages over energy, so counts and shares are approximate.", "A shell's centre is the mean energy of the middle 80% of its filled states, over all its element's atoms, and its marks are the means around their 10% and 90% points. Its count includes its share of the bonds, so a formally empty shell has one too.", "Energies are from the Fermi level, and states are counted down to −17 eV. A shell may have gaps between its marks, so its centre is a mean and needn't be a level. Weight in a distant band can pull a mark far out, and the centre too.", "Densities of states are of both spins, and are converged to about 5%, except beside narrow peaks and in dips. Those at the Fermi level are averaged over about 0.1 eV, so beside a steep edge they take in its tail.", "These states are calculated without spin–orbit coupling, which would split Hg 5d."], "caution": "Some of these results are doubtful; see the notes after them.", "structure": {"cell": {"a": 3.355, "c": 9.999}, "sites": [["Li", "2g", 0, 0, 0.338], ["Mg", "1a", 0, 0, 0], ["Hg", "1d", 0.5, 0.5, 0.5], ["Hg", "2h", 0.5, 0.5, 0.1811]], "relaxed_in": "r²SCAN", "starting_structure": "a calculated one from the Open Quantum Materials Database"}, "values": {"filled_shells": {"Hg 5d": {"electrons_per_atom": 10.0, "centre_eV": -7.78, "lower_mark_eV": -8.3, "upper_mark_eV": -7.1}}, "states_at_the_fermi_level_per_eV_per_atom": 0.27, "mean_states_per_eV_per_atom_in_ranges_from_the_fermi_level": {"−1.5 to 0 eV": 0.3, "−0.3 to 0 eV": 0.28, "0 to 0.3 eV": 0.29, "0 to 1.5 eV": 0.28}, "shares_at_the_fermi_level_percent": {"Hg 5d": 1, "the rest": 99}, "states_at_the_fermi_level_per_eV_per_atom_of_its_element": {"Hg 5d": 0.008}}, "ground_state": {"method": "r²SCAN", "program": "our DFT code", "energy_above_hull_meV_per_atom": 0, "magnetic_order": "none"}, "notes_on_the_results": {"notes": ["Within 1.5 eV of the Fermi level the density of states, per eV and atom and averaged over about 0.1 eV, is highest (0.32) at −1.25 eV. Within 1.5 eV of the Fermi level it is lowest (0.26) at +1.15 eV.", "The rest of the states lies in shells that aren't named, such as most elements' outer s, or in no orbital, as between the atoms. At the Fermi level it is so large that the named shells are a poor description. Most metals' empty p shells aren't projected on, so their neighbours' counts and shares take in part of that weight."]}, "run_times": {"this_property": ["Our DFT code, r²SCAN single point with density of states (6 atoms, 484 k-points, 2,800-point k-mesh for the density of states): 46 s on 4 vCPUs (Intel Xeon)."]}}